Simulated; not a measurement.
{"formula": "BaSrAl4O8", "space_group": "P-31m", "property": "elastic stiffness", "method": {"name": "r²SCAN, from the stresses under strains of about 1% with the atoms relaxed, at 0 K", "program": "dft", "known_error": "In our tests of r²SCAN on semiconductors and insulators without moments, the bulk modulus was typically 6% from the measured one (167 crystals), and the shear modulus 4%, mostly too high (57)."}, "notes": ["The constants are the independent ones, in Voigt's notation, with x along a and y in the plane of a and b.", "The first three moduli are a polycrystal's, as Hill's means of Reuss's and Voigt's bounds, and they give the sound speeds and the Debye temperature. The hydrostatic bulk modulus is a single crystal's, in the limit of zero pressure. The minimum conductivity is Cahill's estimate of what vibrations alone would carry in the same solid fully disordered, at high temperature, and isn't the crystal's.", "An elastically stable crystal can still have unstable vibrations.", "The remaining notes are on the crystal's structure and ground state.", "The gap in r²SCAN is typically 20 to 30% too narrow, by our tests."], "values": {"bulk_modulus_GPa": 105, "shear_modulus_GPa": 53.1, "young_modulus_GPa": 136, "poisson_ratio": 0.28, "elastically_stable": true, "elastic_constants_GPa": {"C11": 202, "C12": 93.1, "C13": 55.0, "C33": 153, "C44": 47.9, "C15": -1.3}, "density_g_per_cm3": 4.03, "hydrostatic_bulk_modulus_GPa": 103, "bulk_modulus_bounds_GPa": [103, 107], "shear_modulus_bounds_GPa": [52.6, 53.6], "universal_anisotropy_index": 0.14, "bulk_over_shear_modulus": 1.97, "young_moduli_along_x_y_z_GPa": [153, 153, 132], "linear_compressibilities_along_x_y_z_per_TPa": [2.51, 2.51, 4.74], "longitudinal_sound_speed_km_per_s": 6.6, "transverse_sound_speed_km_per_s": 3.63, "mean_sound_speed_km_per_s": 4.05, "debye_temperature_K": 505, "minimum_lattice_thermal_conductivity_W_per_m_K": 1.4}, "structure": {"cell": {"a": 5.27, "c": 7.903}, "sites": [["Ba", "1a", 0, 0, 0], ["Sr", "1b", 0, 0, 0.5], ["Al", "4h", "1/3", "2/3", 0.2212], ["O", "2c", "1/3", "2/3", 0], ["O", "6k", 0.3629, 0, 0.2871]], "relaxed_in": "r²SCAN", "starting_structure": "a calculated one from the Open Quantum Materials Database"}, "ground_state": {"method": "r²SCAN", "program": "dft", "energy_above_hull_meV_per_atom": 10, "magnetic_order": "none"}, "notes_on_the_results": {"notes": ["The remaining notes are on the crystal's structure and ground state.", "The crystal lies 10 meV per atom above another structure of this formula, one from OQMD in space group Imm2."]}, "run_times": {"this_property": ["r²SCAN relaxation in a fixed cell for the elastic constants, 5 runs (14 atoms, 144 k-points): from 6 s (1 step) to 15 s (5 steps) on 16 vCPUs, summing to 62 s."]}}